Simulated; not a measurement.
{"material": "Ni₄B₃ on AlN(0001)", "family": "contacts to nitride semiconductors", "design": {"semiconductor": "AlN", "face": "(0001)", "contact": "Ni4B3"}, "name": "Ni₄B₃ on AlN(0001)", "semiconductor": "AlN", "semiconductor_face": "(0001)", "contact": "Ni4B3", "contact_structure": "relaxed from COD 1510942", "contact_space_group": "C2/c", "spin": "none, so any magnetic order is left out", "terminating_element": null, "segregated_element": null, "method": "Periodic cells of alternating semiconductor and contact, each with two interfaces and its own orientation of the contact, which takes the strain. The learned potential PET-MAD chose each cell's endings and arrangement. Our DFT code then relaxed all but the semiconductor's middle in r²SCAN (PAW, 480 eV). A barrier joins r²SCAN's Fermi level to the bulk's HSE06 band edges through the electrostatic potential in that middle, with spin–orbit coupling in the valence edge. It is the named face's, and the interface energy is the mean of that face's and the opposite one's. The interface energy is against the bulk semiconductor and the strained contact, whose strain energy is the learned potential's, at the chemical potentials given, which are in the middle of any range that is left free, and against the pure element for any added atoms. That with no reservoir has each cell at the potentials that favour it least, of those that the two crystals allow. A relaxation has settled once its forces are under 0.12 eV/Å and the next step promises under 0.03 eV, or once they are under 0.35 eV/Å and two steps have gained under 0.03 eV.", "check_against_measurements": {"summary": "This method failed its comparison with measurements on such contacts. Against published electron barriers of 13 contacts on GaN and AlN, it was 1.16 eV off (root mean square), though studies of n-type and p-type layers differ by more than that among themselves. Within one study, the difference between two contacts was 1.00 eV off, which is worse than the 0.42 eV of predicting none. AlGaN₂, BN, most compounds and interface energies are unchecked. That comparison came before the search was made to favour stoichiometric faces, and a rerun of most of its cases was still worse than predicting none. The calculated gaps of GaN and AlN are 3.15 and 5.61 eV, against a measured 3.43 (Liu et al., MRS Proceedings) and 6.02 (Physical Review B 82, 075208, 2010). So these values are this method's, and aren't known to be a real contact's.", "properties": {}}, "notes": ["with one cell, the barrier is that of the arrangement found, and another search could give a different one", "on this polar face the barrier is rough, as the potential's slope in the semiconductor's middle is followed in a straight line to the face", "every interface is clean and at 0 K; the search lets the outer 3 to 4 Å of each crystal mix, which for a reactive metal can take up most or all of the contact, as that may be only 11 Å thick", "the search is short and can miss the lowest arrangement, and the barriers have no image lowering or band bending", "the k-mesh is shifted to leave out the zone's centre, so states at a band's very edge aren't sampled; a negative barrier means that the Fermi level lies in the band, and its size is rough", "VASP supplied the band edges' small steps from the k-mesh to the true extrema, and the spin–orbit shift", "in choosing the cells, any more or less N than a stoichiometric face has was priced at whichever end of the semiconductor's range of chemical potentials favours it least", "the search could add or remove outer atoms, so the element that meets the contact needn't be the one that usually ends this face"], "electron_barrier_eV": 3.01, "hole_barrier_eV": 2.59, "hse06_band_gap_eV": 5.61, "interface_energy_J_per_m2": 2.04, "interface_energy_with_no_reservoir_J_per_m2": 2.16, "values_are": "means over the cells", "cells_without_a_result": 0, "barrier_standard_error_eV": 0.27, "barrier_standard_error_is": "from the 0.27 eV by which such a contact's cells usually scatter", "chemical_potentials_against_the_elements_eV": {"Al": -1.63, "N": -1.63, "Ni": -0.24, "B": -0.33}, "cells": [{"contact_face": "(001)", "contact_strains_percent": [3.7, -5.2], "area_angstrom2": 75.2, "formula": "Al81B71N81Ni90", "electron_barrier_eV": 3.01, "hole_barrier_eV": 2.59, "interface_energy_J_per_m2": 2.04, "rough_electron_barrier_at_the_opposite_face_eV": 2.07, "k_mesh": [4, 4, 1], "largest_force_eV_per_angstrom": 0.026, "relaxation_settled": true, "thickest_mixed_layer_angstrom": 0.0, "contact_atoms": 161, "contact_atoms_over_3.6_angstrom_from_the_semiconductors": 120, "structure_from_the_learned_potential": {"lattice_angstrom": [[-1.553, 8.069, 0.0], [-9.318, 0.0, 0.0], [3.332, -4.137, 40.68]], "species": ["Ni", "Ni", "Ni", "Ni", "Ni", "B", "B", "B", "B", "B", "Ni", "Ni", "Ni", "Ni", "Ni", "Ni", "B", "Ni", "B", "Ni", "B", "Ni", "B", "B", "Ni", "Ni", "Ni", "Ni", "Ni", "Ni", "B", "B", "B", "B", "B", "B", "N", "N", "N", "N", "N", "N", "N", "N", "N", "Al", "Al", "Al", "Al", "Al", "Al", "Al", "Al", "Al", "N", "N", "N", "N", "N", "N", "N", "N", "N", "Al", "Al", "Al", "Al", "Al", "Al", "Al", "Al", "Al", "N", "N", "N", "N", "N", "N", "N", "N", "N", "Al", "Al", "Al", "Al", "Al", "Al", "Al", "Al", "Al", "N", "N", "N", "N", "N", "N", "N", "N", "N", "Al", "Al", "Al", "Al", "Al", "Al", "Al", "Al", "Al", "N", "N", "N", "N", "N", "N", "N", "N", "N", "Al", "Al", "Al", "Al", "Al", "Al", "Al", "Al", "Al", "N", "N", "N", "N", "N", "N", "N", "N", "N", "Al", "Al", "Al", "Al", "Al", "Al", "Al", "Al", "Al", "N", "N", "N", "N", "N", "N", "N", "N", "N", "Al", "Al", "Al", "Al", "Al", "Al", "Al", "Al", "Al", "N", "N", "N", "N", "N", "N", "N", "N", "N", "Al", "Al", "Al", "Al", "Al", "Al", "Al", "Al", "Al", "N", "N", "N", "N", "N", "N", "N", "N", "N", "Al", "Al", "Al", "Al", "Al", "Al", "Al", "Al", "Al", "B", "B", "B", "B", "B", "Ni", "Ni", "Ni", "Ni", "Ni", "Ni", "Ni", "Ni", "Ni", "Ni", "B", "B", "B", "B", "B", "Ni", "Ni", "Ni", "Ni", "Ni", "B", "B", "B", "B", "B", "Ni", "Ni", "Ni", "Ni", "Ni", "B", "B", "B", "B", "B", "Ni", "Ni", "Ni", "Ni", "Ni", "Ni", "Ni", "Ni", "Ni", "Ni", "B", "B", "B", "B", "B", "Ni", "Ni", "Ni", "Ni", "Ni", "B", "B", "B", "B", "B", "Ni", "Ni", "Ni", "Ni", "Ni", "B", "B", "B", "B", "B", "Ni", "Ni", "Ni", "Ni", "Ni", "Ni", "Ni", "Ni", "Ni", "Ni", "B", "B", "B", "B", "B", "Ni", "Ni", "Ni", "Ni", "Ni", "B", "B", "B", "B", "B", "Ni", "Ni", "Ni", "Ni", "Ni", "B", "B", "B", "B", "B", "Ni", "Ni", "Ni", "Ni", "Ni", "Ni", "Ni", "Ni", "Ni", "Ni", "B", "B", "B", "B", "B"], "cartesian_positions_angstrom": [[-8.007, 1.821, -14.894], [-1.16, 5.052, -14.822], [-2.102, 0.244, -14.827], [-6.994, 6.646, -14.821], [-4.567, 3.395, -14.77], [-8.65, 7.857, -14.688], [-2.789, 6.265, -14.631], [-9.596, 3.105, -14.532], [-6.214, 4.673, -14.475], [-3.724, 1.443, -14.382], [-5.676, 1.153, -14.28], [-4.739, 6.01, -14.227], [-2.223, 2.735, -14.174], [-10.546, 7.502, -14.202], [-8.169, 4.575, -14.164], [-3.094, 4.668, -13.164], [-8.445, 2.867, -13.161], [-6.49, 3.071, -13.151], [-7.625, 7.438, -13.132], [-5.644, 7.92, -13.074], [-5.038, 4.371, -12.999], [-0.552, 1.482, -12.933], [-1.618, 5.932, -12.924], [-2.576, 1.176, -12.829], [-7.582, 0.75, -12.751], [-3.156, 7.274, -12.702], [-10.074, 4.016, -12.629], [-6.501, 5.622, -12.396], [-4.119, 2.538, -12.333], [-9.151, 6.313, -12.209], [-1.972, 2.556, -11.823], [-10.716, 7.978, -11.73], [-7.763, 2.427, -11.668], [-3.067, 5.695, -11.581], [-7.877, 7.914, -11.555], [-4.532, 7.99, -11.526], [-6.219, 5.396, -10.342], [-1.616, 2.678, -10.343], [-9.32, 5.395, -10.334], [-4.644, 2.677, -10.312], [-7.777, 2.665, -10.257], [-10.846, 8.057, -10.23], [-3.103, 5.41, -10.204], [-7.718, 8.061, -10.152], [-3.099, 0.004, -10.119], [-7.759, 4.532, -9.768], [-4.724, 4.449, -9.752], [-1.508, 4.485, -9.708], [-9.359, 1.792, -9.68], [-6.153, 1.825, -9.672], [-3.17, 1.84, -9.621], [-9.312, 7.124, -9.625], [-6.196, 7.091, -9.614], [-3.073, 7.195, -9.574], [-7.768, 4.477, -7.839], [-4.661, 4.485, -7.826], [-1.549, 4.475, -7.822], [-9.335, 1.796, -7.81], [-6.211, 1.796, -7.792], [-3.106, 1.795, -7.755], [-9.316, 7.172, -7.761], [-6.205, 7.166, -7.751], [-3.094, 7.176, -7.733], [-7.767, 2.698, -7.19], [-6.216, 5.361, -7.179], [-9.31, 5.367, -7.18], [-3.111, 5.361, -7.175], [-4.666, 2.705, -7.167], [-6.207, 0.004, -7.156], [-1.557, 2.695, -7.157], [-3.108, 0.001, -7.135], [-9.306, 0.008, -7.139], [-7.764, 8.071, -5.275], [-7.77, 2.69, -5.298], [-9.318, 5.374, -5.291], [-4.658, 8.07, -5.263], [-4.661, 2.692, -5.283], [-6.214, 5.372, -5.288], [0.003, 0.005, -5.268], [-1.551, 2.691, -5.279], [-3.105, 5.373, -5.288], [-9.314, 7.17, -4.671], [-9.316, 1.797, -4.666], [-1.552, 4.484, -4.669], [-6.214, 7.167, -4.671], [-6.215, 1.796, -4.673], [-7.766, 4.48, -4.674], [-3.104, 7.169, -4.67], [-3.108, 1.796, -4.668], [-4.661, 4.482, -4.67], [-9.318, 7.173, -2.781], [-9.318, 1.793, -2.781], [-1.553, 4.483, -2.781], [-6.212, 7.173, -2.781], [-6.212, 1.793, -2.781], [-7.765, 4.483, -2.781], [-3.106, 7.173, -2.781], [-3.106, 1.793, -2.781], [-4.659, 4.483, -2.781], [-7.765, 8.069, -2.193], [-7.765, 2.69, -2.193], [-9.318, 5.38, -2.193], [-4.659, 8.069, -2.193], [-4.659, 2.69, -2.193], [-6.212, 5.38, -2.193], [0.0, 0.0, -2.193], [-1.553, 2.69, -2.193], [-3.106, 5.38, -2.193], [-7.765, 8.069, -0.294], [-7.765, 2.69, -0.294], [-9.318, 5.38, -0.294], [-4.659, 8.069, -0.294], [-4.659, 2.69, -0.294], [-6.212, 5.38, -0.294], [0.0, 0.0, -0.294], [-1.553, 2.69, -0.294], [-3.106, 5.38, -0.294], [-9.318, 7.173, 0.294], [-9.318, 1.793, 0.294], [-1.553, 4.483, 0.294], [-6.212, 7.173, 0.294], [-6.212, 1.793, 0.294], [-7.765, 4.483, 0.294], [-3.106, 7.173, 0.294], [-3.106, 1.793, 0.294], [-4.659, 4.483, 0.294], [-9.318, 7.173, 2.193], [-9.318, 1.793, 2.193], [-1.553, 4.483, 2.193], [-6.212, 7.173, 2.193], [-6.212, 1.793, 2.193], [-7.765, 4.483, 2.193], [-3.106, 7.173, 2.193], [-3.106, 1.793, 2.193], [-4.659, 4.483, 2.193], [-7.765, 8.069, 2.781], [-7.765, 2.69, 2.781], [-9.318, 5.38, 2.781], [-4.659, 8.069, 2.781], [-4.659, 2.69, 2.781], [-6.212, 5.38, 2.781], [0.0, 0.0, 2.781], [-1.553, 2.69, 2.781], [-3.106, 5.38, 2.781], [-7.764, 8.071, 4.689], [-7.763, 2.692, 4.689], [-9.315, 5.38, 4.686], [-4.661, 8.072, 4.685], [-4.661, 2.69, 4.686], [-6.216, 5.381, 4.688], [0.003, 0.0, 4.686], [-1.555, 2.688, 4.686], [-3.109, 5.381, 4.686], [-9.315, 7.172, 5.268], [-9.317, 1.795, 5.262], [-1.552, 4.484, 5.258], [-6.211, 7.174, 5.271], [-6.211, 1.794, 5.273], [-7.765, 4.483, 5.277], [-3.108, 7.177, 5.26], [-3.111, 1.794, 5.269], [-4.664, 4.483, 5.265], [-1.552, 4.487, 7.162], [-3.106, 7.182, 7.165], [-4.668, 4.485, 7.173], [-9.318, 1.798, 7.17], [-9.314, 7.172, 7.179], [-3.113, 1.798, 7.182], [-6.206, 7.176, 7.184], [-6.21, 1.793, 7.188], [-7.768, 4.481, 7.196], [-3.108, 5.384, 7.716], [-1.556, 2.696, 7.729], [-9.317, 0.006, 7.734], [-7.761, 8.067, 7.756], [-9.326, 5.381, 7.754], [-6.213, 5.386, 7.76], [-7.766, 2.681, 7.758], [-3.1, 0.006, 7.755], [-4.663, 2.7, 7.763], [-3.108, 5.387, 9.617], [-1.564, 2.701, 9.646], [-9.318, 0.013, 9.649], [-7.752, 8.051, 9.682], [-6.223, 5.394, 9.687], [-3.081, 0.013, 9.686], [-7.771, 2.657, 9.688], [-9.344, 5.372, 9.69], [-4.665, 2.72, 9.694], [-7.785, 4.458, 10.253], [-9.324, 7.17, 10.272], [-3.082, 7.163, 10.259], [-1.586, 4.487, 10.258], [-9.345, 1.801, 10.274], [-3.113, 1.809, 10.283], [-6.184, 7.184, 10.292], [-4.653, 4.521, 10.293], [-6.203, 1.78, 10.302], [-1.506, 3.052, 12.321], [-4.012, 6.33, 12.366], [-4.894, 1.492, 12.373], [-9.893, 7.923, 12.398], [-7.395, 4.685, 12.428], [-3.103, 4.412, 12.54], [-6.405, 0.254, 12.642], [-2.082, 6.69, 12.678], [-8.886, 3.451, 12.686], [-0.616, 1.21, 12.715], [-6.5, 2.787, 12.767], [-5.615, 7.637, 12.748], [-9.021, 6.06, 12.774], [-2.992, 1.843, 12.742], [-5.438, 5.05, 12.746], [-1.188, 4.724, 12.955], [-7.06, 6.347, 13.035], [-7.997, 1.508, 13.052], [-3.652, 7.974, 13.056], [-4.556, 3.15, 13.105], [-1.538, 3.13, 14.345], [-4.01, 6.331, 14.368], [-9.928, 7.966, 14.372], [-4.938, 1.484, 14.38], [-7.434, 4.729, 14.385], [-9.36, 4.409, 14.733], [-6.873, 1.2, 14.739], [-2.533, 7.635, 14.752], [-5.943, 6.04, 14.762], [-3.466, 2.805, 14.786], [-1.634, 5.622, 14.886], [-7.562, 7.249, 14.898], [-8.482, 2.402, 14.914], [-2.581, 0.778, 14.926], [-5.087, 4.002, 14.949], [-5.683, 0.763, 16.123], [-8.162, 3.988, 16.129], [-2.255, 2.378, 16.118], [-10.65, 7.21, 16.118], [-4.748, 5.606, 16.127], [-5.643, 7.506, 16.46], [-6.573, 2.655, 16.478], [-0.667, 1.045, 16.465], [-9.052, 5.888, 16.453], [-3.151, 4.277, 16.454], [-4.208, 2.064, 16.683], [-6.695, 5.295, 16.677], [-0.792, 3.684, 16.656], [-7.628, 0.448, 16.666], [-3.281, 6.909, 16.664], [-2.621, 0.726, 17.006], [-5.106, 3.952, 17.016], [-8.528, 2.337, 17.002], [-7.595, 7.181, 16.994], [-1.69, 5.568, 16.986], [-5.706, 0.71, 18.195], [-8.19, 3.94, 18.193], [-2.275, 2.331, 18.19], [-1.36, 7.168, 18.187], [-4.768, 5.56, 18.192], [-6.42, 6.768, 18.389], [-7.348, 1.926, 18.392], [-1.448, 0.313, 18.396], [-9.834, 5.158, 18.379], [-3.928, 3.54, 18.389], [-3.384, 0.044, 18.801], [-5.863, 3.262, 18.805], [-9.275, 1.648, 18.805], [-8.355, 6.502, 18.797], [-2.447, 4.883, 18.792], [-6.285, 1.594, 19.929], [-8.775, 4.832, 19.911], [-2.87, 3.212, 19.914], [-0.378, -0.016, 19.927], [-5.352, 6.446, 19.917], [-4.348, 1.935, 20.378], [-6.834, 5.172, 20.353], [-0.932, 3.552, 20.361], [-7.763, 0.325, 20.391], [-3.415, 6.785, 20.37], [-6.93, 7.736, 20.438], [-7.858, 2.893, 20.426], [-1.957, 1.28, 20.424], [-10.351, 6.126, 20.421], [-4.445, 4.508, 20.416], [-3.441, 0.017, 20.876], [-5.925, 3.237, 20.871], [-9.343, 1.628, 20.879], [-8.422, 6.477, 20.872], [-2.515, 4.859, 20.865], [-6.338, 1.57, 22.008], [-8.829, 4.795, 21.97], [-2.928, 3.184, 21.974], [-0.437, -0.04, 22.002], [-5.39, 6.403, 21.979], [-4.862, 2.916, 22.403], [-7.338, 6.148, 22.359], [-1.44, 4.526, 22.38], [-8.274, 1.3, 22.414], [-3.921, 7.759, 22.411], [-4.022, 0.884, 22.626], [-6.52, 4.122, 22.592], [-0.6, 2.515, 22.614], [-8.981, 7.349, 22.639], [-3.056, 5.75, 22.617], [-7.093, 0.903, 23.799], [-9.588, 4.149, 23.776], [-3.68, 2.511, 23.771], [-2.738, 7.362, 23.807], [-6.175, 5.762, 23.745], [-7.06, 7.646, 24.201], [-7.999, 2.79, 24.149], [-2.098, 1.172, 24.154], [-1.17, 6.023, 24.204], [-4.585, 4.407, 24.083], [-5.617, 2.198, 24.36], [-8.121, 5.431, 24.267], [-2.222, 3.812, 24.278], [-9.053, 0.582, 24.344], [-4.684, 7.027, 24.31], [-4.024, 0.859, 24.706], [-6.541, 4.095, 24.666], [-0.641, 2.509, 24.684], [-9.008, 7.31, 24.724], [-3.099, 5.695, 24.697]]}, "structure_relaxed_in_r2scan": {"lattice_angstrom": [[-1.553, 8.069, 0.0], [-9.318, 0.0, 0.0], [3.352, -4.052, 40.677]], "species": ["Ni", "Ni", "Ni", "Ni", "Ni", "B", "B", "B", "B", "B", "Ni", "Ni", "Ni", "Ni", "Ni", "Ni", "B", "Ni", "B", "Ni", "B", "Ni", "B", "B", "Ni", "Ni", "Ni", "Ni", "Ni", "Ni", "B", "B", "B", "B", "B", "B", "N", "N", "N", "N", "N", "N", "N", "N", "N", "Al", "Al", "Al", "Al", "Al", "Al", "Al", "Al", "Al", "N", "N", "N", "N", "N", "N", "N", "N", "N", "Al", "Al", "Al", "Al", "Al", "Al", "Al", "Al", "Al", "N", "N", "N", "N", "N", "N", "N", "N", "N", "Al", "Al", "Al", "Al", "Al", "Al", "Al", "Al", "Al", "N", "N", "N", "N", "N", "N", "N", "N", "N", "Al", "Al", "Al", "Al", "Al", "Al", "Al", "Al", "Al", "N", "N", "N", "N", "N", "N", "N", "N", "N", "Al", "Al", "Al", "Al", "Al", "Al", "Al", "Al", "Al", "N", "N", "N", "N", "N", "N", "N", "N", "N", "Al", "Al", "Al", "Al", "Al", "Al", "Al", "Al", "Al", "N", "N", "N", "N", "N", "N", "N", "N", "N", "Al", "Al", "Al", "Al", "Al", "Al", "Al", "Al", "Al", "N", "N", "N", "N", "N", "N", "N", "N", "N", "Al", "Al", "Al", "Al", "Al", "Al", "Al", "Al", "Al", "N", "N", "N", "N", "N", "N", "N", "N", "N", "Al", "Al", "Al", "Al", "Al", "Al", "Al", "Al", "Al", "B", "B", "B", "B", "B", "Ni", "Ni", "Ni", "Ni", "Ni", "Ni", "Ni", "Ni", "Ni", "Ni", "B", "B", "B", "B", "B", "Ni", "Ni", "Ni", "Ni", "Ni", "B", "B", "B", "B", "B", "Ni", "Ni", "Ni", "Ni", "Ni", "B", "B", "B", "B", "B", "Ni", "Ni", "Ni", "Ni", "Ni", "Ni", "Ni", "Ni", "Ni", "Ni", "B", "B", "B", "B", "B", "Ni", "Ni", "Ni", "Ni", "Ni", "B", "B", "B", "B", "B", "Ni", "Ni", "Ni", "Ni", "Ni", "B", "B", "B", "B", "B", "Ni", "Ni", "Ni", "Ni", "Ni", "Ni", "Ni", "Ni", "Ni", "Ni", "B", "B", "B", "B", "B", "Ni", "Ni", "Ni", "Ni", "Ni", "B", "B", "B", "B", "B", "Ni", "Ni", "Ni", "Ni", "Ni", "B", "B", "B", "B", "B", "Ni", "Ni", "Ni", "Ni", "Ni", "Ni", "Ni", "Ni", "Ni", "Ni", "B", "B", "B", "B", "B"], "cartesian_positions_angstrom": [[-8.064, 1.797, -14.872], [-1.198, 5.05, -14.8], [-2.149, 0.244, -14.787], [-6.988, 6.638, -14.828], [-4.599, 3.38, -14.753], [-8.653, 7.827, -14.67], [-2.797, 6.293, -14.546], [-9.593, 3.126, -14.498], [-6.216, 4.683, -14.418], [-3.756, 1.457, -14.294], [-5.709, 1.162, -14.283], [-4.733, 6.013, -14.159], [-2.219, 2.723, -14.145], [-10.547, 7.512, -14.159], [-8.187, 4.632, -14.107], [-3.107, 4.629, -13.12], [-8.468, 2.88, -13.148], [-6.518, 3.072, -13.104], [-7.674, 7.39, -13.153], [-5.732, 7.943, -12.993], [-5.048, 4.342, -12.968], [-0.542, 1.502, -12.849], [-1.664, 5.948, -12.897], [-2.561, 1.157, -12.802], [-7.567, 0.769, -12.707], [-3.156, 7.338, -12.646], [-10.097, 4.035, -12.629], [-6.492, 5.614, -12.381], [-4.111, 2.506, -12.314], [-9.188, 6.348, -12.2], [-1.961, 2.576, -11.795], [-10.716, 7.932, -11.718], [-7.8, 2.45, -11.662], [-3.018, 5.7, -11.585], [-7.786, 7.881, -11.585], [-4.565, 8.047, -11.509], [-6.217, 5.398, -10.294], [-1.631, 2.679, -10.297], [-9.319, 5.408, -10.267], [-4.651, 2.677, -10.278], [-7.789, 2.671, -10.238], [-10.84, 8.056, -10.21], [-3.101, 5.415, -10.192], [-7.703, 8.055, -10.159], [-3.1, 0.017, -10.085], [-7.76, 4.538, -9.759], [-4.717, 4.452, -9.762], [-1.509, 4.49, -9.703], [-9.368, 1.789, -9.682], [-6.163, 1.818, -9.687], [-3.176, 1.844, -9.604], [-9.298, 7.139, -9.626], [-6.187, 7.097, -9.609], [-3.075, 7.2, -9.592], [-7.766, 4.476, -7.81], [-4.658, 4.486, -7.808], [-1.549, 4.474, -7.795], [-9.337, 1.797, -7.79], [-6.215, 1.794, -7.781], [-3.108, 1.799, -7.725], [-9.311, 7.18, -7.741], [-6.203, 7.167, -7.728], [-3.091, 7.177, -7.726], [-7.769, 2.696, -7.195], [-6.213, 5.36, -7.186], [-9.309, 5.371, -7.188], [-3.109, 5.364, -7.181], [-4.669, 2.706, -7.174], [-6.203, 0.007, -7.158], [-1.557, 2.697, -7.156], [-3.103, 0.002, -7.142], [-9.306, 0.009, -7.148], [-7.762, 8.074, -5.266], [-7.768, 2.689, -5.289], [-9.317, 5.377, -5.282], [-4.656, 8.069, -5.257], [-4.663, 2.693, -5.274], [-6.212, 5.373, -5.279], [0.004, 0.005, -5.263], [-1.55, 2.692, -5.267], [-3.105, 5.375, -5.279], [-9.313, 7.171, -4.679], [-9.316, 1.797, -4.673], [-1.551, 4.486, -4.677], [-6.212, 7.168, -4.679], [-6.214, 1.797, -4.679], [-7.765, 4.481, -4.683], [-3.103, 7.17, -4.677], [-3.108, 1.796, -4.677], [-4.66, 4.483, -4.678], [-9.318, 7.173, -2.781], [-9.318, 1.793, -2.781], [-1.553, 4.483, -2.781], [-6.212, 7.173, -2.781], [-6.212, 1.793, -2.781], [-7.765, 4.483, -2.781], [-3.106, 7.173, -2.781], [-3.106, 1.793, -2.781], [-4.659, 4.483, -2.781], [-7.765, 8.069, -2.193], [-7.765, 2.69, -2.193], [-9.318, 5.38, -2.193], [-4.659, 8.069, -2.193], [-4.659, 2.69, -2.193], [-6.212, 5.38, -2.193], [0.0, 0.0, -2.193], [-1.553, 2.69, -2.193], [-3.106, 5.38, -2.193], [-7.765, 8.069, -0.294], [-7.765, 2.69, -0.294], [-9.318, 5.38, -0.294], [-4.659, 8.069, -0.294], [-4.659, 2.69, -0.294], [-6.212, 5.38, -0.294], [0.0, 0.0, -0.294], [-1.553, 2.69, -0.294], [-3.106, 5.38, -0.294], [-9.318, 7.173, 0.294], [-9.318, 1.793, 0.294], [-1.553, 4.483, 0.294], [-6.212, 7.173, 0.294], [-6.212, 1.793, 0.294], [-7.765, 4.483, 0.294], [-3.106, 7.173, 0.294], [-3.106, 1.793, 0.294], [-4.659, 4.483, 0.294], [-9.318, 7.173, 2.193], [-9.318, 1.793, 2.193], [-1.553, 4.483, 2.193], [-6.212, 7.173, 2.193], [-6.212, 1.793, 2.193], [-7.765, 4.483, 2.193], [-3.106, 7.173, 2.193], [-3.106, 1.793, 2.193], [-4.659, 4.483, 2.193], [-7.765, 8.069, 2.781], [-7.765, 2.69, 2.781], [-9.318, 5.38, 2.781], [-4.659, 8.069, 2.781], [-4.659, 2.69, 2.781], [-6.212, 5.38, 2.781], [0.0, 0.0, 2.781], [-1.553, 2.69, 2.781], [-3.106, 5.38, 2.781], [-7.764, 8.07, 4.68], [-7.762, 2.69, 4.68], [-9.315, 5.379, 4.679], [-4.66, 8.071, 4.676], [-4.662, 2.69, 4.677], [-6.217, 5.38, 4.68], [0.002, -0.001, 4.677], [-1.555, 2.688, 4.676], [-3.109, 5.379, 4.676], [-9.315, 7.172, 5.274], [-9.316, 1.794, 5.267], [-1.553, 4.483, 5.263], [-6.21, 7.173, 5.276], [-6.211, 1.793, 5.28], [-7.766, 4.481, 5.284], [-3.108, 7.175, 5.267], [-3.112, 1.793, 5.272], [-4.665, 4.482, 5.271], [-1.556, 4.484, 7.154], [-3.107, 7.176, 7.16], [-4.669, 4.483, 7.165], [-9.318, 1.794, 7.159], [-9.312, 7.17, 7.174], [-3.115, 1.795, 7.169], [-6.204, 7.174, 7.174], [-6.211, 1.79, 7.183], [-7.769, 4.477, 7.191], [-3.112, 5.379, 7.739], [-1.557, 2.69, 7.742], [-9.318, 0.003, 7.748], [-7.755, 8.064, 7.773], [-9.33, 5.375, 7.766], [-6.213, 5.384, 7.778], [-7.768, 2.675, 7.778], [-3.1, 0.004, 7.773], [-4.662, 2.698, 7.78], [-3.112, 5.381, 9.624], [-1.562, 2.691, 9.628], [-9.312, 0.004, 9.641], [-7.746, 8.053, 9.678], [-6.225, 5.392, 9.679], [-3.08, 0.011, 9.678], [-7.775, 2.652, 9.689], [-9.35, 5.363, 9.674], [-4.664, 2.713, 9.685], [-7.787, 4.457, 10.261], [-9.316, 7.162, 10.266], [-3.08, 7.16, 10.27], [-1.593, 4.473, 10.273], [-9.353, 1.789, 10.304], [-3.107, 1.806, 10.305], [-6.178, 7.183, 10.319], [-4.656, 4.512, 10.323], [-6.202, 1.784, 10.308], [-1.542, 3.041, 12.313], [-4.037, 6.299, 12.343], [-4.917, 1.453, 12.37], [-9.926, 7.9, 12.369], [-7.425, 4.659, 12.411], [-3.141, 4.382, 12.571], [-6.443, 0.228, 12.671], [-2.113, 6.671, 12.686], [-8.923, 3.436, 12.71], [-0.645, 1.189, 12.679], [-6.52, 2.759, 12.765], [-5.643, 7.594, 12.777], [-9.035, 6.036, 12.725], [-3.02, 1.805, 12.75], [-5.478, 5.012, 12.75], [-1.218, 4.705, 12.916], [-7.096, 6.308, 13.027], [-8.039, 1.483, 13.002], [-3.678, 7.948, 13.006], [-4.581, 3.111, 13.088], [-1.551, 3.097, 14.326], [-4.007, 6.291, 14.349], [-9.941, 7.936, 14.342], [-4.93, 1.436, 14.376], [-7.418, 4.683, 14.373], [-9.355, 4.363, 14.715], [-6.87, 1.149, 14.717], [-2.532, 7.585, 14.742], [-5.935, 5.993, 14.752], [-3.464, 2.753, 14.771], [-1.62, 5.587, 14.881], [-7.556, 7.2, 14.896], [-8.456, 2.362, 14.906], [-2.569, 0.728, 14.922], [-5.084, 3.947, 14.947], [-5.68, 0.754, 16.121], [-8.156, 3.975, 16.123], [-2.253, 2.358, 16.105], [-10.644, 7.195, 16.108], [-4.742, 5.59, 16.115], [-5.647, 7.505, 16.484], [-6.574, 2.648, 16.514], [-0.665, 1.034, 16.483], [-9.051, 5.877, 16.481], [-3.152, 4.27, 16.468], [-4.202, 2.058, 16.672], [-6.686, 5.283, 16.655], [-0.787, 3.668, 16.627], [-7.62, 0.431, 16.632], [-3.277, 6.896, 16.647], [-2.616, 0.722, 17.005], [-5.105, 3.949, 17.019], [-8.525, 2.332, 17.0], [-7.594, 7.178, 16.998], [-1.685, 5.563, 16.982], [-5.713, 0.734, 18.194], [-8.195, 3.962, 18.189], [-2.268, 2.355, 18.182], [-1.36, 7.195, 18.179], [-4.774, 5.583, 18.187], [-6.416, 6.804, 18.402], [-7.346, 1.963, 18.408], [-1.444, 0.347, 18.41], [-9.831, 5.195, 18.388], [-3.92, 3.572, 18.398], [-3.371, 0.061, 18.814], [-5.847, 3.272, 18.819], [-9.262, 1.662, 18.818], [-8.344, 6.518, 18.808], [-2.434, 4.898, 18.801], [-6.272, 1.595, 19.947], [-8.766, 4.831, 19.92], [-2.86, 3.206, 19.92], [-0.366, -0.018, 19.938], [-5.342, 6.448, 19.928], [-4.351, 1.948, 20.416], [-6.835, 5.188, 20.38], [-0.935, 3.564, 20.395], [-7.763, 0.34, 20.421], [-3.418, 6.801, 20.404], [-6.912, 7.748, 20.437], [-7.841, 2.905, 20.423], [-1.94, 1.292, 20.416], [-10.338, 6.14, 20.41], [-4.424, 4.522, 20.403], [-3.434, 0.043, 20.891], [-5.916, 3.268, 20.887], [-9.337, 1.654, 20.891], [-8.419, 6.502, 20.881], [-2.51, 4.882, 20.874], [-6.333, 1.584, 22.022], [-8.831, 4.809, 21.969], [-2.922, 3.192, 21.981], [-0.425, -0.026, 22.013], [-5.388, 6.409, 21.993], [-4.85, 2.915, 22.417], [-7.329, 6.127, 22.363], [-1.426, 4.507, 22.379], [-8.256, 1.287, 22.421], [-3.905, 7.747, 22.414], [-4.006, 0.881, 22.652], [-6.522, 4.117, 22.613], [-0.574, 2.512, 22.645], [-8.956, 7.355, 22.66], [-3.031, 5.757, 22.632], [-7.081, 0.935, 23.827], [-9.58, 4.183, 23.803], [-3.66, 2.532, 23.785], [-2.729, 7.396, 23.825], [-6.165, 5.788, 23.774], [-7.05, 7.699, 24.273], [-7.995, 2.83, 24.213], [-2.086, 1.21, 24.219], [-1.167, 6.077, 24.249], [-4.576, 4.441, 24.098], [-5.596, 2.227, 24.35], [-8.11, 5.455, 24.232], [-2.194, 3.839, 24.248], [-9.032, 0.608, 24.334], [-4.664, 7.045, 24.287], [-4.002, 0.89, 24.747], [-6.523, 4.138, 24.694], [-0.63, 2.554, 24.729], [-8.989, 7.345, 24.754], [-3.084, 5.729, 24.709]]}}], "notes_on_the_results": {"notes": ["the search could add or remove atoms at the chemical potentials given, as if from a reservoir, and the interface energy includes what that gained; had the two crystals been their only source, with pure elements left over, the same cells would give 2.16 J/m², or less if those elements reacted in turn"]}, "run_times": ["structure search with the learned potential PET-MAD, 2 runs (241 to 323 atoms): 1,736 to 1,814 s each on 16 vCPUs (AMD EPYC).", "r²SCAN relaxation in our DFT code (323 atoms): 568 s on 16 vCPUs (AMD EPYC).", "r²SCAN single point in our DFT code (323 atoms): 5,145 s on 60 vCPUs (Intel Xeon)."]}